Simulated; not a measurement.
{"material": "rock-salt BaO with 4 Mg for Ba in 16 formula units, with its cations in a quasi-random order, stress-free", "wanted": "its energy against competing phases", "series": ["rock-salt MO with 4 Mg for M in 16 formula units, with its cations in a quasi-random order, stress-free: M changes", "rock-salt BaO with n times 1 Mg for Ba, with its cations in a quasi-random order, stress-free: the share changes", "rock-salt BaO with 4 M for Ba in 16 formula units, with its cations in a quasi-random order, stress-free: M changes"], "method": "Plane-wave PAW DFT in VASP 6.6.1 (a patched build, r10 and r13), at 0 K and without spin, in a neutral periodic cell, Ba₁₂Mg₄O₁₆. It has a cutoff of 600 eV, mostly the GW potentials, a correction for Pulay stress, and 16 k-points, moved a quarter of a step off Γ. Its cations' order is the one in that cell whose pair correlations are nearest to a random alloy's. The learned potential PET-MAD searched for distortions from 34 shaken starts, and PBEsol relaxed its lowest minimum. Each functional relaxed the atoms and the lattice itself, and went on downhill wherever a vibration at Γ was unstable, alone or with a strain, whose stiffness was taken from the learned potential. So only distortions with this cell's period were tried. PBEsol then relaxed the cell again from the lowest minimum of at least eight more searches, each four times as long as the first and from another seed. The other functionals relaxed PBEsol's lowest too, and each kept its own lowest. PBEsol had put 2 other forms of the rock-salt cell, with up to 6.0% less volume, within 24 meV per formula unit of its own, so r²SCAN+rVV10 and the LDA then relaxed them too. That gave no minimum of this phase over 0.5 meV per formula unit below the one that each functional already had, which may be such a form itself. Lower forms may remain. Each other phase has its own search and relaxations, in a cell and on a k-mesh of its own. HSE06's energies are for the r²SCAN+rVV10 structures, as PBEsol's on a fine k-mesh plus the hybrid's change from it on a coarse one.", "definitions": "A formula unit is that of the undoped host, BaO, with its share of any added or missing atoms. Energies have no zero-point or thermal part, and no surfaces. A cell's framework is the bonds of the cations on Ba's sites, up to 1.3 times each one's mean length. The cell counts as its phase while it keeps most of the ideal framework's bonds, gains few others, and keeps roughly its shape, so it may be tilted, distorted, or rebuilt around a dopant. Coordinations are Hoppe's effective ones. Other compounds of these elements, which weren't tried, may lie lower.", "known_errors": ["Against measurements, where the first method is judged by marks that were set beforehand.", "Whether (Be,Mg)O films grow as rock salt or as wurtzite, in r²SCAN+rVV10, PBEsol, the LDA and HSE06: it's right in 2, 2, 2 and 2 of 2 (mark 100%). That passes.", "No energy of splitting has a check against measurements.", "In four cases, finer k-meshes moved these energies by up to 1.5 meV per formula unit (6% of that difference), and HSE06's by up to 4 meV (1% of that one).", "A doped cell is one arrangement, and not an average over them. So the arrangement, and the cell's shape, can decide the sign of a change, and of a trend with the share.", "The learned potential slightly favours polar forms. Of the first 135 cells that were searched again from another seed, two ended lower, by 1 and 4 meV per formula unit. "], "doubts": ["Some of these results are doubtful; see the notes after them."], "a_formula_unit_could_split_into": {"rock-salt BaO": 0.75, "rock-salt MgO": 0.25}, "its energy over the compounds into which it could split, in meV per formula unit": {"r²SCAN+rVV10": 326.6, "PBEsol": 267.5, "LDA": 293.1, "HSE06": 282.1, "methods_agree_on_the_sign": "yes"}, "each_phase_in_r²SCAN+rVV10": {"rock-salt": {"space_group": "P1", "a_b_c_A": [5.196, 5.555, 5.504], "volume_per_formula_unit_A3": 39.63, "mean_bond_A_and_coordination": {"Ba": [2.641, 4.7], "Mg": [1.989, 3.9]}, "framework's_bonds": {"ideal": 96, "lost": 20, "new": 4}, "largest_shift_from_an_ideal_site_A": 2.09, "HSE06_gap_eV": 4.03}, "rock-salt BaO": {"space_group": "Fm-3m", "a_b_c_A": [5.521, 5.521, 5.521], "volume_per_formula_unit_A3": 42.08, "mean_bond_A_and_coordination": {"Ba": [2.761, 6.0]}, "framework's_bonds": {"ideal": 48, "lost": 0, "new": 0}, "largest_shift_from_an_ideal_site_A": 0.0, "HSE06_gap_eV": 3.31}, "rock-salt MgO": {"space_group": "Fm-3m", "a_b_c_A": [4.187, 4.187, 4.187], "volume_per_formula_unit_A3": 18.35, "mean_bond_A_and_coordination": {"Mg": [2.093, 6.0]}, "framework's_bonds": {"ideal": 48, "lost": 0, "new": 0}, "largest_shift_from_an_ideal_site_A": 0.0, "HSE06_gap_eV": 6.66}}, "notes_on_the_results": {"doubts": ["From some starts the learned potential relaxed the rock-salt cell into another structure, which it put about 74 meV per formula unit lower, so that cell is probably only metastable.", "The rock-salt cell is partly rebuilt, since its framework has 4 bonds that the ideal phase lacks.", "The rock-salt cell is far from the ideal phase, since no element of its cations has a mean coordination of over 4.7."]}, "run_times": ["a search with the learned potential PET-MAD, 3 runs (16 to 32 atoms): 26 to 167 s each on 16 vCPUs (AMD EPYC, Intel Xeon).", "PBEsol relaxation in VASP, 26 runs (32 atoms): 266 to 1,306 s each on 32 vCPUs (AMD EPYC, Intel Xeon).", "PBEsol forces on displaced atoms in VASP, 28 runs (32 atoms): 1,167 to 3,557 s each on 32 vCPUs (AMD EPYC, Intel Xeon).", "r²SCAN+rVV10 relaxation in VASP, 14 runs (32 atoms): 1,002 to 2,214 s each on 32 vCPUs (AMD EPYC, Intel Xeon).", "PBEsol permittivity and Born charges by perturbation theory in VASP, 4 runs (32 atoms): 1,513 to 2,942 s each on 32 vCPUs (AMD EPYC, Intel Xeon).", "r²SCAN+rVV10 forces on displaced atoms in VASP, 46 runs (32 atoms): 760 to 2,573 s each on 32 vCPUs (AMD EPYC, Intel Xeon).", "LDA relaxation in VASP, 6 runs (32 atoms): 239 to 1,313 s each on 32 vCPUs (AMD EPYC, Intel Xeon).", "LDA forces on displaced atoms in VASP, 12 runs (32 atoms): 382 to 1,778 s each on 32 vCPUs (AMD EPYC, Intel Xeon).", "r²SCAN+rVV10 relaxation under constant forces in VASP, 6 runs (32 atoms): 1,390 to 2,431 s each on 32 vCPUs (AMD EPYC, Intel Xeon).", "PBEsol relaxation under constant forces in VASP, 4 runs (32 atoms): 348 to 573 s each on 32 vCPUs (AMD EPYC, Intel Xeon).", "LDA permittivity and Born charges by perturbation theory in VASP, 2 runs (32 atoms): 1,268 to 1,559 s each on 32 vCPUs (AMD EPYC).", "LDA relaxation under constant forces in VASP, 4 runs (32 atoms): 552 to 745 s each on 32 vCPUs (AMD EPYC).", "a search with the learned potential PET-MAD, 16 runs (32 atoms): 178 to 415 s each on 32 vCPUs (AMD EPYC, Intel Xeon).", "r²SCAN+rVV10 levels on a fine mesh in VASP (32 atoms): 608 s on 32 vCPUs (AMD EPYC).", "PBEsol levels on a fine mesh in VASP, 2 runs (32 atoms): 951 to 1,002 s each on 32 vCPUs (AMD EPYC).", "LDA levels on a fine mesh in VASP (32 atoms): 342 s on 32 vCPUs (Intel Xeon).", "HSE06 single point in VASP, 3 runs (16 to 32 atoms): 140 to 1,345 s each on 32 vCPUs (AMD EPYC, Intel Xeon).", "dielectric-dependent hybrid single point in VASP (32 atoms): 1,116 s on 32 vCPUs (Intel Xeon).", "a relaxation with the learned potential PET-MAD (32 atoms): 52 s on 8 vCPUs (Intel Xeon).", "PBEsol relaxation in VASP, 4 runs (16 atoms): 27 to 214 s each on 16 vCPUs (AMD EPYC, Intel Xeon).", "PBEsol forces on displaced atoms in VASP, 2 runs (16 atoms): 86 to 486 s each on 16 vCPUs (AMD EPYC).", "r²SCAN+rVV10 relaxation in VASP, 2 runs (16 atoms): 439 to 1,218 s each on 16 vCPUs (AMD EPYC).", "PBEsol permittivity and Born charges by perturbation theory in VASP, 2 runs (16 atoms): 111 to 1,070 s each on 16 vCPUs (AMD EPYC, Intel Xeon).", "r²SCAN+rVV10 forces on displaced atoms in VASP, 3 runs (16 atoms): 383 to 1,448 s each on 16 vCPUs (AMD EPYC).", "LDA relaxation in VASP, 2 runs (16 atoms): 36 to 287 s each on 16 vCPUs (AMD EPYC, Intel Xeon).", "LDA forces on displaced atoms in VASP, 2 runs (16 atoms): 42 to 439 s each on 16 vCPUs (AMD EPYC).", "PBEsol levels on a fine mesh in VASP, 2 runs (16 atoms): 38 to 188 s each on 16 vCPUs (AMD EPYC, Intel Xeon)."]}